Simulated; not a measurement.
{"formula": "ScMg2Au3", "space_group": "P4/mmm", "property": "plasma frequency and Fermi velocity", "method": {"name": "r²SCAN", "program": "The DFT code and BoltzTraP2 26.3.1", "known_error": "In our tests on 28 metals, its plasma frequencies missed the measured ones by 13% in the median and were mostly too high, most of all in the magnets Fe and FeSn, at 1.7 and 2.6 times the measured."}, "notes": ["BoltzTraP2 interpolated the bands from 192 irreducible k-points. The sums over the Fermi surface are at 300 K, without spin–orbit coupling. The plasma frequency is Drude's, unscreened. All electrons are taken to have one mean free path λ, which isn't calculated. Correlations that make electrons heavier are left out."], "caution": "The crystal's structure or ground state is in some doubt; see the notes after the results.", "structure": {"cell": {"a": 3.285, "c": 10.088}, "sites": [["Sc", "1a", 0, 0, 0], ["Mg", "2g", 0, 0, 0.3378], ["Au", "1d", 0.5, 0.5, 0.5], ["Au", "2h", 0.5, 0.5, 0.172]], "relaxed_in": "r²SCAN", "starting_structure": "a calculated one from the Alexandria database"}, "values": {"plasma_frequency_eV": 6.42, "rms_fermi_velocity_1e5_m_per_s": 8.5, "resistivity_times_mean_free_path_1e-16_ohm_m2": 10.9, "lowest_plasma_frequency_eV": 5.98, "highest_plasma_frequency_eV": 6.62, "resistivity_times_mean_free_path_along_best_axis_1e-16_ohm_m2": 10.1, "resistivity_times_mean_free_path_along_worst_axis_1e-16_ohm_m2": 12.7}, "ground_state": {"method": "r²SCAN", "program": "dft", "energy_above_hull_meV_per_atom": 22, "magnetic_order": "none"}, "notes_on_the_results": {"notes": ["The plasma frequency is 6.62 eV in the ab plane and 5.98 along c, with a root mean square of 6.42. On their own k-mesh, these sums have 0.40 states per eV and atom at the Fermi level.", "The resistivity times λ is 10.1 × 10⁻¹⁶ Ω m² in the ab plane and 12.7 along c, with a harmonic mean of 10.9.", "The remaining notes are on the crystal's structure and ground state.", "Another structure of this formula, one from Alexandria in space group P-3m1, lies 14 meV per atom below the crystal."]}, "run_times": {"this_property": ["r²SCAN single point with band energies, 3 runs (6 atoms, 392 k-points): from 17 s (bands at 84 k-points) to 33 s (bands at 320 k-points) on 4 vCPUs (Intel Xeon), summing to 72 s.", "BoltzTraP2, band interpolation and Boltzmann transport, 2 runs (6 atoms, 4 bands): 11 s (192 irreducible k-points) and 12 s (84 irreducible k-points) on 4 vCPUs (Intel Xeon).", "Together these used 6.3 vCPU-minutes."]}}